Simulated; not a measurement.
{"formula": "Pt3Ga", "space_group": "I4/mcm", "property": "electric field gradients and quadrupole couplings", "method": {"name": "r²SCAN", "program": "dft", "known_error": "In our tests on 74 crystals, 83 quadrupole couplings of various elements lay typically 10% from the measured ones, and within 25% four times in five, though small ones can be far off."}, "notes": ["The gradients are for atoms at rest. Vzz is the tensor's principal value of largest size. A coupling is the size of eQVzz/h, for the isotope's tabulated quadrupole moment Q (Stone, IAEA, INDC(NDS)-0833, 2021). A site's number counts its element's sites in the structure's order.", "Spin–orbit coupling is left out, which can move the gradients at and beside Pt. In our tests it moved some heavy elements' by next to nothing, and Bi's in Bi₂Se₃ by over half.", "The remaining notes are on the crystal's structure and ground state.", "A measured crystal that otherwise matches it is reported with a distortion to a lower symmetry, which the calculated one lacks."], "caution": "Some of these results are doubtful; see the notes after them.", "structure": {"cell": {"a": 5.494, "c": 7.938}, "sites": [["Pt", "4a", 0, 0, 0.25], ["Pt", "8h", 0.206, 0.706, 0], ["Ga", "4b", 0, 0.5, 0.25]], "relaxed_in": "r²SCAN", "starting_structure": "a calculated one from the Materials Project"}, "values": {"sites": {"Pt1": {"Vzz_1e21_V_per_m2": null}, "Pt2": {"Vzz_1e21_V_per_m2": null}, "Ga": {"Vzz_1e21_V_per_m2": -3.93, "asymmetry": 0.0, "Vzz_axis": "along c", "isotope": "69Ga", "quadrupole_coupling_size_MHz": 16.2, "highest_NQR_line_MHz": 8.12}}}, "ground_state": {"method": "r²SCAN", "program": "dft", "energy_above_hull_meV_per_atom": 0, "magnetic_order": "none"}, "notes_on_the_results": {"notes": ["In 10²¹ V/m², Vzz comes out as −12.1 (asymmetry 0.00) at Pt1 and −10.0 (asymmetry 0.55) at Pt2. That isn't given as a value, since it's what is left of large parts that cancel, on which our codes have disagreed.", "By Löwdin's projections, Ga's p orbital along the axis of Vzz holds 0.79 electrons, and the two across it 0.74 each on average. These counts move charge from anions to cations, so they compare only between sites with like neighbours, and to about 0.03 electron. So small an imbalance says little about the gradient."]}, "run_times": {"this_property": ["r²SCAN single point with electric field gradients (8 atoms, 15×15×15 k-mesh): 17 s on 16 vCPUs (AMD EPYC).", "r²SCAN single point with electric field gradients (8 atoms, 12×12×12 k-mesh): 14 s on 4 vCPUs (AMD EPYC).", "r²SCAN single point (8 atoms, 9×9×9 k-mesh): 8 s on 4 vCPUs (AMD EPYC).", "Together these used 6.0 vCPU-minutes."]}}